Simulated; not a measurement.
{"formula": "KBi(IO3)3(OH)", "space_group": "P-1", "property": "refractive index and optical absorption", "method": {"name": "r²SCAN by independent particles, moved to HSE06's gap, without excitons, local fields, phonons or spin–orbit coupling", "program": "dft", "known_error": "In our tests on 54 crystals with direct gaps over 1.2 eV, it missed the refractive index measured below the gap by 3% on average, while Abbe numbers were about a quarter too high, and absorption near the edge was often only half the measured."}, "notes": ["Local fields, which are strong in a molecule or a molecular ion, would lower the index most along its bonds, and can halve the birefringence. If p, d or f levels of Bi and I form a band edge, spin–orbit coupling mixes them, which can brighten a weak or forbidden transition, though not one that parity forbids, and can shrink the spread between polarisations.", "The onsets share the error of HSE06's gap. In our tests on 56 compounds of Tl, Pb or Bi, HSE06 without spin–orbit coupling missed the measured gap by 0.5 eV on average, and was usually too wide.", "Coordinates of k are in the reciprocal axes of the conventional cell.", "The remaining notes are on the crystal's structure and ground state.", "With spin–orbit coupling a gap in r²SCAN is usually too narrow, so it needn't be nearer the real one than the gap without."], "caution": "Some of these results are doubtful; see the notes after them.", "structure": {"cell": {"a": 7.359, "b": 8.173, "c": 8.895, "alpha": 100.13, "beta": 93.33, "gamma": 107.84}, "sites": [["K", "2i", 0.1706, 0.1241, 0.3762], ["Bi", "2i", 0.3697, 0.0595, 0.7673], ["H", "2i", 0.1948, 0.2773, 0.6842], ["I", "2i", 0.0465, 0.7415, 0.0066], ["I", "2i", 0.2305, 0.6548, 0.4204], ["I", "2i", 0.4882, 0.607, 0.8348], ["O", "2i", 0.1271, 0.5756, 0.8924], ["O", "2i", 0.1195, 0.9155, 0.8952], ["O", "2i", 0.1429, 0.1596, 0.7018], ["O", "2i", 0.1982, 0.8453, 0.5472], ["O", "2i", 0.2357, 0.5122, 0.5526], ["O", "2i", 0.2357, 0.8231, 0.1665], ["O", "2i", 0.2791, 0.4038, 0.2192], ["O", "2i", 0.4378, 0.3219, 0.9568], ["O", "2i", 0.4876, 0.7547, 0.4093], ["O", "2i", 0.4852, 0.1787, 0.2029]], "relaxed_in": "r²SCAN", "starting_structure": "a measured one from the Crystallography Open Database"}, "values": {"refractive_index_at_long_wavelengths": 2.01, "electronic_permittivity": 4.05, "refractive_index_at_589_nm": 2.07, "refractive_index_at_589_nm_by_polarisation": {"at 34° from a": 1.98, "at 30° from c": 2.09, "at 14° from b": 2.15}, "birefringence_at_long_wavelengths": 0.15, "birefringence_at_589_nm": 0.166, "abbe_number": 23, "onset_of_direct_absorption_at_1_per_μm_eV": 4.49, "onset_above_band_gap_eV": 0.05, "onset_of_direct_absorption_at_10_per_μm_eV": 4.62, "direct_absorption_at_589_nm_per_μm": 0, "efficiency_of_an_ideal_solar_cell_0.5_μm_thick_by_direct_absorption_percent": 0.0}, "ground_state": {"method": "r²SCAN", "program": "dft", "energy_above_hull_meV_per_atom": 11, "magnetic_order": "none"}, "notes_on_the_results": {"notes": ["Every transition is moved up by 0.80 eV, which makes the least direct gap 4.44 eV, as in HSE06. That is also its band gap, to within 0.02 eV.", "The transition across r²SCAN's least direct gap, at a point near k = (0.53, −0.14, 0.06), is weak: its Kane energy 2|p|²/m is 0.32 eV, as a mean over polarisations. The first transition at that point whose mean Kane energy is 1 eV or more lies 0.44 eV higher.", "Some polarisation reaches 1 per μm at 4.44 eV, and at 4.57 eV all of them do, a spread of 0.13 eV. The first polarisation lies at 38° from b and the last at 27° from c, 88° apart.", "Up to 11 eV, the mean ε₂, smoothed by 0.1 eV, has a peak of 5.5 at 5.7 eV.", "Spin–orbit coupling, which is left out, narrows the least direct gap by 0.35 eV, and may move the onsets by as much.", "The remaining notes are on the crystal's structure and ground state.", "The ground state's band edges weren't searched for again with spin–orbit coupling, so its gap with that may be too wide.", "Without spin–orbit coupling, a wide gap in r²SCAN of an oxide of Bi is typically within about 10% of the measured edge of absorption."]}, "run_times": {"this_property": ["HSE06 single point with band energies (32 atoms, 12 k-points, bands at 10 k-points): 41 s on 16 vCPUs (AMD EPYC).", "r²SCAN single point with independent-particle optics (32 atoms, 36 k-points, 18-point k-mesh for the optics, 239 bands, k·p interpolation between the k-points): 64 s on 16 vCPUs (AMD EPYC).", "r²SCAN single point with independent-particle optics (32 atoms, 36 k-points, 1 k-point for the optics, 58 empty bands): 24 s on 16 vCPUs (AMD EPYC).", "Together these used 34 vCPU-minutes."]}}